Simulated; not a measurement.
{"formula": "La3Au2Si3", "space_group": "Cmcm", "property": "orbital make-up of the electronic states", "method": {"name": "r²SCAN, with Löwdin's projections of the states", "program": "our DFT code", "known_error": "In our tests on 61 crystals, our DFT code and VASP agreed within 0.05 eV on a centre and 1 point on a share nine times in ten, but another choice of orbitals often changes a share by 10 to 60% of itself, and typically moves a centre by 0.1 eV, or by 0.3 for an early metal's d and 0.7 for a metal's p."}, "notes": ["Our DFT code projects the states on free atoms' orbitals, made orthogonal by Löwdin's method, and our own script averages over energy, so counts and shares are approximate.", "A shell's centre is the mean energy of the middle 80% of its filled states, over all its element's atoms, and its marks are the means around their 10% and 90% points. Its count includes its share of the bonds, so a formally empty shell has one too.", "Energies are from the Fermi level, and states are counted down to −12 eV, or −17 for La 5d and Si 3p. A shell may have gaps between its marks, so its centre is a mean and needn't be a level. Weight in a distant band can pull a mark far out, and the centre too.", "Densities of states are of both spins, and are converged to about 5%, except beside narrow peaks and in dips. Those at the Fermi level are averaged over about 0.1 eV, so beside a steep edge they take in its tail.", "The rest of the states lies in shells that aren't named, such as most elements' outer s, or in no orbital, as between the atoms. Most metals' empty p shells aren't projected on, so their neighbours' counts and shares take in part of that weight.", "The d shell of La is wide enough to take in part of the neighbours' states, so its weight in the filled states and at the Fermi level can be too high.", "The f shell of La is empty in the free atom, so its count is mixed in from other states, and its weight in the filled states and at the Fermi level depends much on the projection.", "These states are calculated without spin–orbit coupling, which would split Au 5d."], "structure": {"cell": {"a": 4.37, "b": 11.271, "c": 15.72}, "sites": [["La", "4c", 0, 0.0702, 0.25], ["La", "8f", 0, 0.3562, 0.096], ["Au", "8f", 0, 0.3536, 0.615], ["Si", "4c", 0, 0.788, 0.25], ["Si", "8f", 0, 0.0737, 0.0528]], "relaxed_in": "r²SCAN", "starting_structure": "a calculated one from the Alexandria database"}, "values": {"filled_shells": {"La 5d": {"electrons_per_atom": 2.1, "centre_eV": -2.43, "lower_mark_eV": -7.0, "upper_mark_eV": -0.2}, "La 4f": {"electrons_per_atom": 0.2, "centre_eV": -1.99, "lower_mark_eV": -5.9, "upper_mark_eV": -0.2}, "Au 5d": {"electrons_per_atom": 9.5, "centre_eV": -5.5, "lower_mark_eV": -6.5, "upper_mark_eV": -4.3}, "Si 3p": {"electrons_per_atom": 3.0, "centre_eV": -2.61, "lower_mark_eV": -6.2, "upper_mark_eV": -0.7}}, "states_at_the_fermi_level_per_eV_per_atom": 0.8, "mean_states_per_eV_per_atom_in_ranges_from_the_fermi_level": {"−1.5 to 0 eV": 0.56, "−0.3 to 0 eV": 0.55, "0 to 0.3 eV": 0.68, "0 to 1.5 eV": 0.58}, "shares_at_the_fermi_level_percent": {"La 5d": 63, "Si 3p": 15, "La 4f": 5, "Au 5d": 4, "the rest": 13}, "states_at_the_fermi_level_per_eV_per_atom_of_its_element": {"La 5d": 1.35, "La 4f": 0.1, "Au 5d": 0.11, "Si 3p": 0.31}}, "ground_state": {"method": "r²SCAN", "program": "our DFT code", "energy_above_hull_meV_per_atom": 48, "magnetic_order": "none"}, "notes_on_the_results": {"notes": ["Within 1.5 eV of the Fermi level the density of states, per eV and atom and averaged over about 0.1 eV, is highest (0.91) at the upper end of that range. Within 1.5 eV of the Fermi level it is lowest (0.28) at −0.35 eV."]}, "run_times": {"this_property": ["Our DFT code, r²SCAN single point with density of states (16 atoms, 243 k-points, 1,280-point k-mesh for the density of states): 57 s on 16 vCPUs (AMD EPYC)."]}}